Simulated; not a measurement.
{"formula": "Sr3AuGa3Ge2", "space_group": "P-62m", "property": "plasma frequency and Fermi velocity", "method": {"name": "r²SCAN", "program": "The DFT code and BoltzTraP2 26.3.1", "known_error": "In our tests on 28 metals, its plasma frequencies missed the measured ones by 13% in the median and were mostly too high, most of all in the magnets Fe and FeSn, at 1.7 and 2.6 times the measured."}, "notes": ["BoltzTraP2 interpolated the bands from 96 irreducible k-points. The sums over the Fermi surface are at 300 K, without spin–orbit coupling. The plasma frequency is Drude's, unscreened. All electrons are taken to have one mean free path λ, which isn't calculated. Correlations that make electrons heavier are left out."], "values": {"plasma_frequency_eV": 2.93, "rms_fermi_velocity_1e5_m_per_s": 6.03, "resistivity_times_mean_free_path_1e-16_ohm_m2": 35.9, "lowest_plasma_frequency_eV": 2.6, "highest_plasma_frequency_eV": 3.49, "resistivity_times_mean_free_path_along_best_axis_1e-16_ohm_m2": 25.4, "resistivity_times_mean_free_path_along_worst_axis_1e-16_ohm_m2": 45.4}, "structure": {"cell": {"a": 7.328, "c": 4.553}, "sites": [["Sr", "3f", 0.4217, 0, 0], ["Au", "1a", 0, 0, 0], ["Ga", "3g", 0.7643, 0, 0.5], ["Ge", "2d", "1/3", "2/3", 0.5]], "relaxed_in": "r²SCAN", "starting_structure": "a calculated one from the Alexandria database"}, "ground_state": {"method": "r²SCAN", "program": "dft", "energy_above_hull_meV_per_atom": 114, "magnetic_order": "none"}, "notes_on_the_results": {"notes": ["The plasma frequency is 2.60 eV in the ab plane and 3.49 along c, with a root mean square of 2.93. On their own k-mesh, these sums have 0.21 states per eV and atom at the Fermi level.", "The resistivity times λ is 45.4 × 10⁻¹⁶ Ω m² in the ab plane and 25.4 along c, with a harmonic mean of 35.9."]}, "run_times": {"this_property": ["r²SCAN single point with band energies, 2 runs (9 atoms, 243 k-points): 22 s (bands at 48 k-points) and 30 s (bands at 96 k-points) on 4 vCPUs (AMD EPYC).", "r²SCAN single point with band energies (9 atoms, 243 k-points, bands at 320 k-points): 15 s on 16 vCPUs (AMD EPYC).", "BoltzTraP2, band interpolation and Boltzmann transport, 2 runs (9 atoms): 4 s (4 bands, 48 irreducible k-points) and 5 s (5 bands, 96 irreducible k-points) on 4 vCPUs (AMD EPYC).", "Together these used 8.1 vCPU-minutes."]}}